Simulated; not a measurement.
{"material": "amorphous Hf₅₀Si₂₃Lu₁₄Al₁₃ oxide", "nominal_atomic_percent": {"Al": 4.54, "Hf": 17.45, "Lu": 4.89, "O": 65.1, "Si": 8.03}, "how_its_cells_were_made": "The learned potential PET-MAD-S 1.6 cooled 6 melts of about 100 atoms (starting temperature 4300 to 4400 K) at 94 to 97 K/ps, with its pressure corrected to DFT's, to 45% of their starting temperature, and then to 300 K in a few ps. VASP, in r²SCAN+rVV10 without spin, then relaxed each glass's atoms and volume at 0 K. Springs kept the hot anions from pairing. So fast a quench leaves more disorder than a real glass has, and the composition may really crystallise or unmix.", "cell": "Number 3 of 6. One cell's values scatter about the glass's.", "atoms_in_the_cell": {"Al": 4, "Hf": 18, "Lu": 4, "O": 64, "Si": 8}, "structure": {"method": "A learned potential's quench, last relaxed in r²SCAN+rVV10 by our DFT code.", "cubic_cell_side_angstrom": 10.893, "positions_angstrom": {"Al": [[6.59, 7.95, 0.76], [3.75, 6.15, 0.76], [9.11, 5.93, 10.53], [3.19, 2.17, 7.6]], "Hf": [[10.7, 3.91, 8.58], [9.08, 0.81, 7.21], [7.15, 10.83, 10.54], [4.3, 5.19, 8.99], [4.57, 1.16, 4.78], [1.07, 1.48, 5.42], [6.93, 2.47, 2.73], [2.31, 7.06, 3.52], [10.35, 0.46, 1.92], [3.92, 9.33, 1.45], [7.77, 8.14, 5.75], [3.32, 3.9, 3.46], [1.47, 2.46, 0.64], [10.71, 6.45, 5.2], [0.17, 7.43, 8.31], [7.16, 10.15, 2.87], [8.6, 3.41, 5.37], [10.37, 4.13, 2.58]], "Lu": [[9.67, 7.45, 2.19], [6.12, 2.23, 8.15], [1.65, 10.29, 8.11], [10.42, 9.64, 4.85]], "O": [[6.88, 6.36, 5.23], [0.38, 6.23, 3.1], [7.71, 0.58, 8.73], [6.78, 8.48, 7.4], [7.68, 8.28, 2.09], [2.41, 8.21, 1.97], [4.86, 2.67, 3.09], [3.94, 7.84, 4.43], [4.49, 10.26, 5.74], [6.86, 3.88, 4.42], [4.55, 4.99, 4.6], [3.43, 1.98, 0.58], [4.83, 7.58, 0.97], [6.37, 8.96, 4.44], [10.15, 2.04, 8.38], [10.36, 2.43, 1.37], [0.51, 0.43, 3.77], [2.45, 0.79, 6.64], [9.92, 4.72, 4.53], [1.47, 3.58, 2.39], [8.88, 4.63, 7.07], [4.74, 2.02, 6.54], [5.98, 9.79, 1.13], [1.96, 5.16, 4.92], [6.21, 5.66, 2.66], [9.79, 7.58, 6.76], [0.12, 10.77, 6.61], [4.15, 3.19, 8.72], [9.29, 7.7, 4.33], [9.59, 5.39, 1.3], [1.81, 3.29, 6.93], [8.86, 2.75, 3.38], [1.04, 8.02, 4.83], [3.17, 5.6, 2.31], [10.77, 9.19, 1.42], [5.36, 6.9, 9.0], [2.75, 2.19, 4.46], [5.03, 4.96, 0.32], [2.91, 5.94, 10.17], [7.66, 2.1, 6.6], [0.02, 9.26, 9.4], [9.41, 7.72, 10.81], [10.64, 5.87, 9.5], [1.11, 3.44, 9.9], [7.13, 3.67, 1.17], [1.05, 0.54, 0.77], [4.38, 10.19, 3.26], [9.15, 10.49, 0.1], [8.77, 4.32, 9.59], [10.11, 2.16, 5.75], [9.08, 10.3, 3.2], [0.65, 5.56, 7.06], [3.52, 10.28, 10.72], [5.45, 1.0, 9.96], [7.43, 0.9, 1.5], [8.59, 10.03, 5.96], [3.35, 5.46, 7.27], [7.96, 6.56, 8.72], [6.97, 8.73, 10.01], [6.48, 0.87, 4.04], [2.87, 1.04, 9.01], [7.29, 6.26, 0.36], [6.43, 4.37, 8.29], [1.79, 8.26, 7.75]], "Si": [[3.84, 0.94, 10.32], [10.12, 9.18, 10.82], [4.73, 9.19, 4.58], [2.09, 4.89, 6.53], [7.91, 4.94, 8.34], [6.43, 5.09, 1.13], [6.08, 5.33, 4.28], [6.7, 7.68, 8.76]]}}, "density": {"method": "The volume that VASP's r²SCAN+rVV10 gave after the learned potential's quench.", "known_error": "It was 4% from the measured density (root mean square) in 45 oxide glasses and dense films.", "g_per_cm3": 6.77}, "thermal_conductivity": {"method": "Calculated by the harmonic theory of Allen and Feldman, in r²SCAN+rVV10 without spin, by our plane-wave PAW DFT code. That relaxed the cell's atoms again at its volume, to 0.003 eV/Å, and found its force constants by perturbation theory, at 500 eV and Γ. They were interpolated to 4×4×4 wavevectors, with the long-ranged forces of the Born charges. A mode's diffusivity sums its couplings to the others by the heat flux, and we gave that sum's delta function a Gaussian's standard deviation of 1.3 meV, which is four spacings of the lower half of the modes. The modes have Bose–Einstein statistics, and the structure is frozen at every temperature. Anharmonicity, the long free paths of sound waves, any electrons' heat and a film's interfaces are left out.", "known_error": "It usually reads low, and it failed its check on films. For about 55 bulk oxide glasses at room temperature, it gave a median 0.8 of the measured value, and 0.65 to 1.1 for eight in ten. About a quarter of those were measured as diffusivities, which we multiplied by our own heat capacities. For 19 oxide and nitride films the median was 0.8 too, but that range was 0.5 to 1.6, and it predicted the changes between one laboratory's films no better than assuming none. In–Zn and In–Ga–Zn oxides read 0.45 to 0.75, and no oxide of Hf or Zr could be checked. Other temperatures are nearly unchecked, and the cold values can be much lower still, as Si₃N₄'s was at 100 K.", "at_300_k_w_per_m_k": 0.6, "along_x_y_and_z_at_300_k_w_per_m_k": [0.608, 0.623, 0.57], "by_temperature_w_per_m_k": {"100 K": 0.306, "150 K": 0.412, "200 K": 0.494, "250 K": 0.555, "300 K": 0.6, "400 K": 0.659, "500 K": 0.692, "600 K": 0.713}}, "dielectric_response": {"method": "Perturbation theory in r²SCAN+rVV10 by our DFT code, on a shifted 2×2×2 mesh, with the ions' part from the harmonic modes at Γ. One soft mode can dominate that part in a cell.", "known_error": "These weren't themselves checked against measurements. In 356 oxide cells both constants were a median 2% above those of a method in VASP, whose static constant erred by about 25% against measured oxides. That one was 1.6 to 1.8 times too high for five of nine films with much La or Zr, and only 0.4 to 0.6 of the four highest measured constants, those of Nb₂O₅, SrTa₂O₆, LaLuO₃ and a bismuth borate.", "electronic_dielectric_constant": 3.44, "static_dielectric_constant": 11.5, "mean_born_charges_e": {"Al": 2.97, "Hf": 4.7, "Lu": 3.54, "O": -2.15, "Si": 3.4}}, "run_times": ["r²SCAN+rVV10 relaxation, perturbation theory with a field and Allen–Feldman sums in our DFT code (98 atoms): 660 s on 16 vCPUs (AMD EPYC)."]}